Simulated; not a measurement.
{"formula": "Co2Al5", "space_group": "P6_3/mmc", "property": "sound speeds, the Debye temperature, and rough estimates of the thermal conductivity", "method": {"name": "Christoffel's equation for sound, starting from the crystal as relaxed in vdW-DF2", "program": "VASP 6.6.1", "run_in": "vdW-DF2", "by_quantity": ["Debye temperature, longitudinal speed of sound, transverse speed of sound: vdW-DF2, from the elastic constants"], "in_general": "The elastic constants, from strained cells in the ground state's own method, give the speeds and the Debye temperature. Cahill's model gives the conductivity of a glass, and Slack's formula a rough one for the crystal, with no scattering calculated and the anharmonicity guessed from Poisson's ratio. In our test on 51 measured crystals, with r²SCAN's elastic constants, Slack's was typically off by a factor of 2.6, either way. The ground state's own program gives the stresses. Our own scripts fit the elastic constants to them, and apply the published formulas."}, "values": {"longitudinal_sound_speed_of_a_polycrystal_in_km/s": 6.97, "shear_sound_speed_of_a_polycrystal_in_km/s": 4.13, "Debye_mean_of_the_sound_speeds_in_km/s": 4.57, "highest_sound_speed_in_any_direction_in_km/s": 7.44, "lowest_sound_speed_in_any_direction_in_km/s": 3.84, "acoustic_impedance_of_a_polycrystal_in_MRayl": 29.0, "Debye_temperature_from_the_elastic_constants_in_K": 559, "least_lattice_thermal_conductivity_at_300_K_by_Cahill's_model_in_W/(m_K)": 1.17, "lattice_thermal_conductivity_at_300_K_by_Slack's_formula_in_W/(m_K)": null}, "structure": {"cell": {"a": 7.782, "c": 7.693}, "sites": [["Co", "2c", "1/3", "2/3", 0.25], ["Co", "6h", 0.8703, 0.7406, 0.25], ["Al", "2a", 0, 0, 0], ["Al", "6h", 0.5298, 0.0596, 0.25], ["Al", "12k", 0.1937, 0.3874, 0.0597]], "relaxed_in": "vdW-DF2", "starting_structure": "a measured one from the Crystallography Open Database"}, "notes_on_the_results": {"notes": ["Sound, from the elastic constants by VASP's vdW-DF2: in a polycrystal 6.97 km/s lengthwise and 4.13 in shear, from a bulk modulus of 107 GPa, a shear modulus of 71.1 GPa and a density of 4.16 g/cm³. Its acoustic impedance is 29.0 MRayl.", "The three waves' speeds in km/s are 6.83, 4.23 and 3.84 along a; 7.44, 4.23 and 4.23 along c. Over all directions they range from 3.84 to 7.44.", "Debye temperature: 559 K, from a mean speed of 4.57 km/s, which is over the single crystal's directions and weights the slowest waves most.", "Cahill's model gives 1.17 W/(m K) at 300 K for the conductivity that its lattice would have as a glass, which is roughly the least that it could have.", "In vdW-DF2 it is a metal, whose electrons carry and scatter heat, so Slack's estimate is left out."]}, "run_times": {"this_calculation": ["The learned potential PET-OMat, finite-difference Hessian to precondition DFT's relaxation, 4 runs (28 atoms): 8 to 12 s each on 4 vCPUs, summing to 43 s.", "VASP, vdW-DF2 relaxation in a fixed cell for the elastic constants, 4 runs (28 atoms, 8×8×8 k-mesh): from 23 min (4 steps) to 2.1 h (7 steps) on 32 vCPUs (AMD EPYC), summing to 3.8 h.", "Together these used 122 vCPU-hours."]}}